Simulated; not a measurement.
{"title": "Ligand exchange on a hydrogen-ended face, on Si(100)-(2×1), with one H on each dimer atom: GeBr₄ binds at Si–H and loses Br as HBr", "sort": "ligand exchange on a hydrogen-ended face", "process": "Steps of this sort occur in a precursor's half-cycle of atomic layer deposition. These molecules and this surface are one of many combinations that were calculated for comparison, and need not be a working process.", "equation": "Si–H* + GeBr₄ → Si–GeBr₃* + HBr", "notation": "A star marks what is bound to the surface.", "surface": "Si(100)-(2×1), with one H on each dimer atom", "molecules": ["GeBr₄, germanium tetrabromide", "HBr, hydrogen bromide"], "series": [{"series": "on several surfaces: GeBr₄ binds at X–H and loses Br as HBr", "what_changes": "the surface", "here": "Si(100)-(2×1), with one H on each dimer atom"}, {"series": "on Si(100)-(2×1), with one H on each dimer atom: MBr₄ binds at Si–H and loses Br as HBr", "what_changes": "the central atom M", "here": "Ge"}, {"series": "on Si(100)-(2×1), with one H on each dimer atom: GeL₄ binds at Si–H and loses L as HL", "what_changes": "the ligand L", "here": "Br"}], "method": {"slab": "The slab was cut from the bulk crystal, with 7 atomic layers and an H-capped back. The lowest 2 layers and their H are held. The cell has r²SCAN+rVV10's own lattice constants. This is the flat monohydride, whereas a wafer that was last cleaned in HF is rougher and richer in H. For this record DFT relaxed all but the 32 held atoms of the slab's 80 (Si₅₆H₂₄), in a periodic cell of 10.87 by 10.87 Å at 90° (1.18 nm²) that is 27.5 Å high. Any DFT that went into making the slab beforehand, as for its lattice constants, was done in our DFT code, another plane-wave PAW code.", "dft": "Plane-wave PAW DFT in VASP 6.6.1, with a cutoff of 500 eV, a 2×2 mesh of k-points shifted from Γ by 0.5 and 0.5 of a step, Gaussian smearing of 0.01 eV and a dipole correction. Each gas is one molecule in a box, at the same cutoff. The PAW datasets are VASP's Br_GW, Ge_d, H_GW and Si, whose projectors are applied in real space on slabs. Structures were converged on r²SCAN+rVV10's own forces, to 0.03 eV/Å unless a doubt says otherwise, by our optimiser, in which a learned potential only chooses the next point. Each energy is then a single point from a fresh start, with its total moment held at a whole number. Where a closed shell on a slab had orbitals that polarise easily, or a narrow gap, a start with opposed moments was tried too, and a triplet if that won, if the gap was narrow or, in r²SCAN+rVV10, if one atom had filled and empty levels close together. A molecule with a small gap was tried at other total moments. Other methods began from r²SCAN+rVV10's moments, and on a slab kept an open shell's total. The lowest state is given, and that search can miss a lower one. The values in HSE06-D3(BJ), rev-vdW-DF2 and RPBE are such single points on r²SCAN+rVV10's structures, and not those methods' own minima or saddles. RPBE has no dispersion term, so can put a state that dispersion binds, as it does a large adsorbed molecule, far too high. Short launches in RPBE start each run, seed its spins, and print the charges of r²SCAN+rVV10's orbitals, which they then hold still. Their energies and forces, of which VASP can warn, aren't used.", "search": "Paths were searched with the potential PET-MAD (PET-MAD-S 1.6, learned from r²SCAN without spin), with D3(BJ) added. From 2 choices of reacting atoms it relaxed 222 poses with the bonds half made, tried to climb from 32 of them to saddles, and drove the bonds from 20 other starts, and found 9 paths, repeats included. A second learned potential made 143 further searches for saddles and relaxed 200 poses of the adsorbed gas. The path that is given began as the second potential's proposal. 2 of the lowest paths were then tried in DFT. The record gives one that runs downhill from the gas if there is one, and otherwise the lowest, preferring those without side reactions. Each saddle has a negative curvature in DFT, and was followed down on both sides. A lower path, or another reaction altogether, may exist. Any barrier between the gas and the path's start wasn't searched for in DFT.", "clusters": "A value “on a cluster” is the slab's in HSE06-D3(BJ), plus the named method's less HSE06-D3(BJ)'s on H10Br4GeSi4, which is cut from each structure around the reacting atoms, with H on its 8 cut bonds. A gas is its own cluster. Those runs are PySCF's, all-electron and scalar-relativistic (X2C), with density fitting and no counterpoise correction. The functionals are in x2c-TZVPPall with added diffuse functions, and the VV10 and rVV10 terms are evaluated on densities that were converged without them. Whatever the cluster leaves out, such as most of a molecule's binding by dispersion, stays the hybrid's. As a test of the cut, the change from r²SCAN+rVV10 to HSE06-D3(BJ) in the barrier differs by 0.09 eV between cluster and slab, or 6% of that value. In six other cases, ωB97M-V's values on a cluster lay a mean 0.07 eV (6%) from its values on the whole slab in our DFT code, mostly binding more, and 0.19 eV (25%) for one adsorption.", "zero_point_terms": "They are harmonic, from the vibrations of 11 atoms at and around the reacting bonds, with all the others held. Each is for r²SCAN+rVV10's own states, and needn't suit a method whose value is between others. DFT's are from central differences of 0.03 Å, which soften the turning of an X–H, so that a free H₂'s or HF's reads up to about 200i cm⁻¹. "}, "known_errors": ["This sort of step hasn't been checked against measurements. Where 17 of our saddles' energies from the gas were set against experiments, mostly for small molecules on silicon and metals, r²SCAN+rVV10 was off by 0.38 eV on average (70% of their mean size), and too low in 16. On the same structures the error was 0.30 eV (55%) in rev-vdW-DF2, 0.28 eV (51%) in RPBE. These checks, and any counts of repeated searches, are from calculations in our DFT code, another code. On our DFT code's structures for 81 cases, VASP's barriers and energies differed from that code's by a mean 0.016 eV in r²SCAN+rVV10 (1.4% of their mean size), by 0.009 eV or less in HSE06-D3(BJ) and RPBE (under 1%), and by 0.031 eV in rev-vdW-DF2 (3%). In the 38 quickest of 64 cases that were repeated whole, r²SCAN+rVV10's values differed by a median 0.013 eV (1%). But three of those searches ended with another path or site, and had values up to fourfold, or 1.5 eV, apart.", "In 97 random steps of this kind, searched with one potential, a second search with twice the tries found a path more than 0.1 eV lower, or one with no barrier, in 16, where barriers averaged 0.9 eV. Three slower ones hadn't ended, and neither search can find a mechanism that wasn't among its routes.", "In our DFT code, a finer k-mesh moved barriers and reaction energies by under 0.01 eV on average (under 1%), and by 0.17 eV at most.", "Energies are electronic ones, extrapolated to no smearing, with no zero-point, thermal or entropy terms and no spin–orbit coupling. They hold for this slab and coverage, and the slab's size wasn't varied for this case."], "reacting_bonds": {"site_and_mechanism": "at a SiH bonded to three Si, with that group's own hydrogen", "bonds_to_form": ["H79–Br83", "Ge81–Si55"], "bonds_to_break": ["Si55–H79", "Ge81–Br83"]}, "outcome": "One saddle was found on the path.", "values": [{"quantity": "barrier", "definition": "The energy of the saddle less that of the path's start.", "eV": {"r²SCAN+rVV10": 1.58, "HSE06-D3(BJ)": 1.53, "rev-vdW-DF2": 1.37, "RPBE": 2.01, "ωB97M-V on a cluster": 1.75}, "agreement": "The slab's 3 methods with dispersion span 0.21 eV, or 13% of r²SCAN+rVV10's value.", "zero_point_term_to_add_eV": {"r²SCAN+rVV10": -0.08}}, {"quantity": "saddle's energy from the gas", "definition": "The energy of the saddle less that of the reactants apart. It's negative where the saddle lies below the gas's level.", "eV": {"r²SCAN+rVV10": 1.19, "HSE06-D3(BJ)": 0.91, "rev-vdW-DF2": 0.95, "RPBE": 2.38, "ωB97M-V on a cluster": 1.18}, "agreement": "The slab's 3 methods with dispersion agree on the sign, and span 0.28 eV, or 24% of r²SCAN+rVV10's value. RPBE, without dispersion, has the same sign as r²SCAN+rVV10.", "zero_point_term_to_add_eV": {"r²SCAN+rVV10": -0.08}}, {"quantity": "reverse barrier", "definition": "The energy of the saddle less that of the path's end.", "eV": {"r²SCAN+rVV10": 1.56, "HSE06-D3(BJ)": 1.63, "rev-vdW-DF2": 1.43, "RPBE": 1.95, "ωB97M-V on a cluster": 1.73}, "agreement": "The slab's 3 methods with dispersion span 0.20 eV, or 13% of r²SCAN+rVV10's value.", "zero_point_term_to_add_eV": {"r²SCAN+rVV10": -0.05}}, {"quantity": "largest rise", "definition": "Each method's own largest rise from one state to a later one, between the reactants and the products, among the states that it calculated. In r²SCAN+rVV10 it's from the path's start to the saddle.", "eV": {"r²SCAN+rVV10": 1.58, "HSE06-D3(BJ)": 1.53, "rev-vdW-DF2": 1.37, "RPBE": 2.38, "ωB97M-V on a cluster": 1.75}, "agreement": "The slab's 3 methods with dispersion span 0.21 eV, or 13% of r²SCAN+rVV10's value.", "zero_point_term_to_add_eV": {"r²SCAN+rVV10": -0.08}}, {"quantity": "adsorption energy", "definition": "The energy of the path's start less that of the reactants apart. It's negative where the gas binds, before it reacts. Only places near the reacting sites were searched.", "eV": {"r²SCAN+rVV10": -0.39, "HSE06-D3(BJ)": -0.62, "rev-vdW-DF2": -0.43, "RPBE": 0.37, "ωB97M-V on a cluster": -0.57}, "agreement": "The slab's 3 methods with dispersion agree on the sign, and span 0.23 eV, or 59% of r²SCAN+rVV10's value. RPBE, without dispersion, has the opposite sign to r²SCAN+rVV10.", "zero_point_term_to_add_eV": {"r²SCAN+rVV10": 0.01}}, {"quantity": "reaction energy", "definition": "The energy of the products apart less that of the reactants apart. It's negative where the step releases energy. The surface after was relaxed from this path's end, and may not be in its lowest form.", "eV": {"r²SCAN+rVV10": -0.19, "HSE06-D3(BJ)": -0.49, "rev-vdW-DF2": -0.29, "RPBE": 0.42, "ωB97M-V on a cluster": -0.37}, "agreement": "The slab's 3 methods with dispersion agree on the sign, and span 0.30 eV, or 158% of r²SCAN+rVV10's value. RPBE, without dispersion, has the opposite sign to r²SCAN+rVV10.", "zero_point_term_to_add_eV": {"r²SCAN+rVV10": -0.05}}, {"quantity": "reaction energy before anything leaves", "definition": "The energy of the path's end less that of the reactants apart.", "eV": {"r²SCAN+rVV10": -0.37, "HSE06-D3(BJ)": -0.72, "rev-vdW-DF2": -0.48, "RPBE": 0.43, "ωB97M-V on a cluster": -0.56}, "agreement": "The slab's 3 methods with dispersion agree on the sign, and span 0.35 eV, or 95% of r²SCAN+rVV10's value. RPBE, without dispersion, has the opposite sign to r²SCAN+rVV10.", "zero_point_term_to_add_eV": {"r²SCAN+rVV10": -0.03}}, {"quantity": "desorption energy of what leaves", "definition": "The energy of the products apart less that of the path's end. It includes the surface's relaxation afterwards, and no barrier to it was searched for.", "eV": {"r²SCAN+rVV10": 0.18, "HSE06-D3(BJ)": 0.23, "rev-vdW-DF2": 0.2, "RPBE": -0.01, "ωB97M-V on a cluster": 0.18}, "agreement": "The slab's 3 methods with dispersion agree on the sign, and span 0.05 eV, or 28% of r²SCAN+rVV10's value.", "zero_point_term_to_add_eV": {"r²SCAN+rVV10": -0.02}}], "rate_constants": {"about": "log₁₀ of rates in s⁻¹ over one saddle at one site, by harmonic transition-state theory. Each takes its method's energies, and r²SCAN+rVV10's quantum vibrations of the atoms that the zero-point terms cover, with those under 50 cm⁻¹ raised to that. The spread is that of the methods with dispersion. It isn't the whole error, since tunnelling, other paths, anharmonic motion and the other atoms' entropy are left out. None is given where a barrier is too low for the theory, or from a molecule that the method binds by under 3kT. They haven't been checked against measurements, and aren't rates of growth or etching.", "tables": [{"of": "From the gas over the saddle. It's for a free site and an ideal gas at 1 Torr, and holds while adsorbed molecules mostly desorb again. None is given where they would mostly fill the site.", "rates": [{"celsius": 100, "log10_per_second": {"r²SCAN+rVV10": -14.6, "HSE06-D3(BJ)": -10.8, "rev-vdW-DF2": -11.3, "RPBE": -30.7, "ωB97M-V on a cluster": -14.4}, "spread_in_decades": 3.8}, {"celsius": 200, "log10_per_second": {"r²SCAN+rVV10": -11.1, "HSE06-D3(BJ)": -8.2, "rev-vdW-DF2": -8.5, "RPBE": -23.8, "ωB97M-V on a cluster": -11.0}, "spread_in_decades": 2.9}, {"celsius": 300, "log10_per_second": {"r²SCAN+rVV10": -8.9, "HSE06-D3(BJ)": -6.4, "rev-vdW-DF2": -6.7, "RPBE": -19.4, "ωB97M-V on a cluster": -8.8}, "spread_in_decades": 2.5}, {"celsius": 400, "log10_per_second": {"r²SCAN+rVV10": -7.2, "HSE06-D3(BJ)": -5.2, "rev-vdW-DF2": -5.4, "RPBE": -16.2, "ωB97M-V on a cluster": -7.1}, "spread_in_decades": 2.0}]}, {"of": "From the path's start over the saddle. The molecule can desorb instead, so this doesn't rank gases by how readily they react.", "rates": [{"celsius": 100, "log10_per_second": {"r²SCAN+rVV10": -7.0, "HSE06-D3(BJ)": -6.3, "rev-vdW-DF2": -4.2, "RPBE": null, "ωB97M-V on a cluster": -9.3}, "spread_in_decades": 5.1}, {"celsius": 200, "log10_per_second": {"r²SCAN+rVV10": -2.7, "HSE06-D3(BJ)": -2.1, "rev-vdW-DF2": -0.5, "RPBE": null, "ωB97M-V on a cluster": -4.5}, "spread_in_decades": 4.0}, {"celsius": 300, "log10_per_second": {"r²SCAN+rVV10": 0.2, "HSE06-D3(BJ)": 0.6, "rev-vdW-DF2": 2.0, "RPBE": null, "ωB97M-V on a cluster": -1.3}, "spread_in_decades": 3.3}, {"celsius": 400, "log10_per_second": {"r²SCAN+rVV10": 2.1, "HSE06-D3(BJ)": 2.6, "rev-vdW-DF2": 3.7, "RPBE": null, "ωB97M-V on a cluster": 0.9}, "spread_in_decades": 2.8}]}, {"of": "Backwards from the path's end over the saddle. The molecule can desorb instead, so this doesn't rank gases by how readily they react.", "rates": [{"celsius": 100, "log10_per_second": {"r²SCAN+rVV10": -8.4, "HSE06-D3(BJ)": -9.3, "rev-vdW-DF2": -6.6, "RPBE": null, "ωB97M-V on a cluster": -10.7}, "spread_in_decades": 4.1}, {"celsius": 200, "log10_per_second": {"r²SCAN+rVV10": -4.1, "HSE06-D3(BJ)": -4.8, "rev-vdW-DF2": -2.7, "RPBE": null, "ωB97M-V on a cluster": -5.9}, "spread_in_decades": 3.2}, {"celsius": 300, "log10_per_second": {"r²SCAN+rVV10": -1.3, "HSE06-D3(BJ)": -1.9, "rev-vdW-DF2": -0.1, "RPBE": null, "ωB97M-V on a cluster": -2.8}, "spread_in_decades": 2.7}, {"celsius": 400, "log10_per_second": {"r²SCAN+rVV10": null, "HSE06-D3(BJ)": 0.1, "rev-vdW-DF2": null, "RPBE": null, "ωB97M-V on a cluster": null}}]}]}, "notes": ["A separate search over sites and conformers found no product of this equation alone that lies more than 0.05 eV below this path's.", "HSE06-D3(BJ)'s exact exchange is on VASP's coarser grid (PRECFOCK = Fast). "], "states": {"about": "All of these are r²SCAN+rVV10's, unless a key names another method. An atom's number is its place in the cell, and a bonded neighbour is any atom within about 1.3 times the sum of the covalent radii, which at a saddle can be a mere contact. Energies count from the surface before the step, with any arriving gas far away. An imaginary wavenumber is from DFT's curvature along a direction that the optimiser's model gave, so its size is roughly a lower limit. Stiff vibrations are the harmonic ones above 1300 cm⁻¹, of the atoms around the reacting bonds alone. A slab's gap and edges are those of the whole thin slab at its k-points, surface states and underside included, so they aren't the material's own. Those points omit Γ, so they can overstate even the slab's gap, and serve only to compare states. Where a molecule has no bound empty level, its LUMO is a state of its box. The dipole is the whole cell's, and is positive where its positive end is on top. Bader's charges are left out where their basins were doubtful, and on a slab with covalent bonds between like atoms, where their signs can mislead. Hirshfeld's are on another scale, and are usually several times smaller. ", "in_order": [{"state": "the surface before the step", "is": "a minimum", "lengths_Å": {"Si55–H79": 1.49}, "stiff_vibrations_per_cm": [2153, 2159], "bonded_neighbours_Å": {"Si55": "H79 1.49, Si47 2.35, Si42 2.35, Si54 2.41", "H79": "Si55 1.49"}, "hirshfeld_charges_e": {"Si55": 0.07, "H79": -0.07}, "gap_eV": {"r²SCAN+rVV10": 1.69, "HSE06-D3(BJ)": 2.12}, "band_edges_from_the_vacuum_eV": {"r²SCAN+rVV10": {"highest_filled": -5.26, "lowest_empty": -3.56}, "HSE06-D3(BJ)": {"highest_filled": -5.5, "lowest_empty": -3.38}}, "dipole_e_Å": 0.04}, {"state": "the arriving gas", "is": "a molecule of GeBr₄", "lengths_Å": {"Ge81–Br83": 2.28}, "bonded_neighbours_Å": {"Ge81": "Br84 2.28, Br85 2.28, Br82 2.28, Br83 2.28", "Br83": "Ge81 2.28"}, "hirshfeld_charges_e": {"Ge81": 0.31, "Br83": -0.08}, "homo_lumo_gap_eV": {"r²SCAN+rVV10": 3.99, "HSE06-D3(BJ)": 4.88}}, {"state": "the path's start", "is": "a minimum", "energy_eV": -0.39, "lengths_Å": {"H79–Br83": 3.11, "Ge81–Si55": 4.5, "Si55–H79": 1.49, "Ge81–Br83": 2.28}, "stiff_vibrations_per_cm": [2151, 2202], "bonded_neighbours_Å": {"Si55": "H79 1.49, Si47 2.35, Si42 2.35, Si54 2.40", "H79": "Si55 1.49", "Ge81": "Br84 2.28, Br82 2.28, Br83 2.28, Br85 2.28", "Br83": "Ge81 2.28"}, "hirshfeld_charges_e": {"Si55": 0.06, "H79": -0.1, "Ge81": 0.32, "Br83": -0.01}, "gap_eV": {"r²SCAN+rVV10": 1.35, "HSE06-D3(BJ)": 1.94}, "dipole_e_Å": 0.05}, {"state": "the saddle", "is": "a saddle", "energy_eV": 1.19, "lengths_Å": {"H79–Br83": 2.2, "Ge81–Si55": 2.97, "Si55–H79": 1.79, "Ge81–Br83": 3.27}, "angles_deg": {"Si55–H79–Br83": 128, "Ge81–Br83–H79": 28, "H79–Si55–Ge81": 31, "Br83–Ge81–Si55": 70}, "imaginary_wavenumber_per_cm": 435, "stiff_vibrations_per_cm": [1306, 2189], "bonded_neighbours_Å": {"Si55": "H79 1.79, Si42 2.34, Si47 2.34, Si54 2.40, Ge81 2.97", "H79": "Ge81 1.69, Si55 1.79", "Ge81": "H79 1.69, Br82 2.28, Br85 2.28, Br84 2.31, Si55 2.97", "Br83": "none"}, "hirshfeld_charges_e": {"Si55": 0.09, "H79": -0.04, "Ge81": 0.31, "Br83": -0.21}, "gap_eV": {"r²SCAN+rVV10": 0.96, "HSE06-D3(BJ)": 1.44}, "dipole_e_Å": -0.17}, {"state": "the path's end", "is": "a minimum", "energy_eV": -0.37, "lengths_Å": {"H79–Br83": 1.43, "Ge81–Si55": 2.39, "Si55–H79": 5.06, "Ge81–Br83": 4.91}, "stiff_vibrations_per_cm": [2176, 2477], "bonded_neighbours_Å": {"Si55": "Si47 2.36, Si42 2.36, Si54 2.40, Ge81 2.39", "H79": "Br83 1.43", "Ge81": "Br85 2.31, Br84 2.32, Br82 2.34, Si55 2.39", "Br83": "H79 1.43"}, "hirshfeld_charges_e": {"Si55": 0.02, "H79": 0.04, "Ge81": 0.24, "Br83": -0.08}, "gap_eV": {"r²SCAN+rVV10": 1.67, "HSE06-D3(BJ)": 2.11}, "dipole_e_Å": -0.42}, {"state": "the surface after the step", "is": "a minimum", "lengths_Å": {"Ge81–Si55": 2.39}, "stiff_vibrations_per_cm": [2181], "bonded_neighbours_Å": {"Si55": "Si47 2.35, Si42 2.36, Si54 2.40, Ge81 2.39", "Ge81": "Br82 2.31, Br84 2.32, Br85 2.33, Si55 2.39"}, "hirshfeld_charges_e": {"Si55": 0.02, "Ge81": 0.24}, "gap_eV": {"r²SCAN+rVV10": 1.67, "HSE06-D3(BJ)": 2.1}, "band_edges_from_the_vacuum_eV": {"r²SCAN+rVV10": {"highest_filled": -5.83, "lowest_empty": -4.17}, "HSE06-D3(BJ)": {"highest_filled": -6.08, "lowest_empty": -3.98}}, "dipole_e_Å": -0.34}, {"state": "the leaving gas", "is": "a molecule of HBr", "lengths_Å": {"H79–Br83": 1.42}, "stiff_vibrations_per_cm": [2649], "bonded_neighbours_Å": {"H79": "Br83 1.42", "Br83": "H79 1.42"}, "hirshfeld_charges_e": {"H79": 0.09, "Br83": -0.09}, "homo_lumo_gap_eV": {"r²SCAN+rVV10": 6.78, "HSE06-D3(BJ)": 7.31}}]}, "structures": {"about": "Positions in Å of the reacting groups and the atoms that hold them, with the vacuum along +z. The slab is periodic in its plane, so two bonded atoms may be printed a cell apart. The minima and saddles are r²SCAN+rVV10's.", "the path's start": "Si42 6.87 9.43 13.73; Si47 9.59 12.15 13.73; Si54 10.38 8.65 14.93; Si55 8.68 10.35 14.93; H79 8.34 10.69 16.33; Ge81 7.07 12.02 18.78; Br82 6.03 13.02 20.54; Br83 5.49 10.91 17.55; Br84 8.62 10.53 19.53; Br85 8.10 13.62 17.53", "the saddle": "Si42 6.80 9.42 13.77; Si47 9.60 12.20 13.73; Si54 10.43 8.57 14.92; Si55 8.75 10.27 14.75; H79 7.75 10.61 16.19; Ge81 8.55 11.13 17.58; Br82 7.55 9.94 19.24; Br83 5.57 10.92 16.28; Br84 10.82 10.87 17.92; Br85 8.12 13.37 17.63", "the path's end": "Si42 6.85 9.42 13.76; Si47 9.61 12.17 13.72; Si54 10.42 8.59 14.90; Si55 8.74 10.30 14.87; H79 5.39 9.57 18.59; Ge81 8.60 10.68 17.22; Br82 7.77 8.79 18.32; Br83 3.98 9.80 18.66; Br84 10.71 10.97 18.14; Br85 7.33 12.48 17.91"}, "run_times": ["search for the step's paths with the learned potential PET-MAD and D3(BJ) (85 atoms): 4,969 s on 16 vCPUs (AMD EPYC).", "first guesses at the step's saddles with the learned potential PET-MAD and D3(BJ) (85 atoms): 316 s on 16 vCPUs (AMD EPYC).", "searches for saddles and their ends with a learned potential, and not DFT, 3 runs (85 atoms): 14 to 268 s each on one shared H100.", "relaxations with a learned potential, and not DFT, 2 runs (83 to 85 atoms): 10 to 13 s each on one shared H100.", "checks of the proposed structures with the learned potential PET-MAD and D3(BJ), 2 runs (85 atoms): 24 to 44 s each on 8 vCPUs (Intel Xeon).", "search for the lowest product with the learned potential PET-MAD and D3(BJ) (85 atoms): 154 s on 16 vCPUs (AMD EPYC).", "single points of a molecule or a capped cluster in HSE06-D3(BJ), ωB97M-V, r²SCAN+rVV10, in a triple-zeta basis, in PySCF, 3 runs (2 to 14 atoms): 9 to 73 s each on 8 vCPUs (AMD EPYC, Intel Xeon).", "single points of a molecule or a capped cluster in HSE06-D3(BJ), ωB97M-V, r²SCAN+rVV10, in a triple-zeta basis, in PySCF, 4 runs (17 to 19 atoms): 148 to 194 s each on 16 vCPUs (Intel Xeon)."]}